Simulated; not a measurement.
{"formula": "C4H10N2O10Zn", "space_group": "C2/c", "property": "lattice thermal conductivity", "of": {"temperature_K": 300}, "method": {"name": "the phonons' Boltzmann equation with three-phonon, four-phonon and isotope scattering, and wave-like tunnelling between branches, on forces from r²SCAN+rVV10", "program": "The DFT code, phono3py 4.13 and FourPhonon 1.3, with our own scripts for the force constants", "known_error": "In our tests near 300 K, some in PBEsol, crystals that were too anharmonic for this method or had imaginary modes came out at 0.3 to 4 times the measured value."}, "notes": ["An element's sites are numbered in the order in which the structure lists them.", "Wavevectors q are in the reciprocal axes of the conventional cell.", "The remaining notes are on the crystal's structure and ground state.", "The gap in r²SCAN+rVV10 is typically 20 to 30% too narrow, by our tests."], "caution": "Some of these results are doubtful; see the notes after them.", "structure": {"cell": {"a": 13.507, "b": 7.086, "c": 9.852, "beta": 91.21}, "sites": [["N", "8f", 0.1539, 0.0829, 0.2736], ["H", "8f", 0.0295, 0.3759, 0.1209], ["H", "8f", 0.0617, 0.172, 0.4865], ["H", "8f", 0.1621, 0.2599, 0.9862], ["H", "8f", 0.174, 0.3561, 0.7622], ["H", "8f", 0.1711, 0.5117, 0.9788], ["Zn", "4e", 0, 0.8125, 0.25], ["C", "8f", 0.0238, 0.4031, 0.0116], ["C", "8f", 0.1259, 0.3893, 0.9512], ["O", "8f", 0.0392, 0.2658, 0.5526], ["O", "8f", 0.0807, 0.0311, 0.3474], ["O", "8f", 0.1107, 0.3827, 0.8062], ["O", "8f", 0.1574, 0.0241, 0.1563], ["O", "8f", 0.2176, 0.1885, 0.3252]], "relaxed_in": "r²SCAN+rVV10", "starting_structure": "a measured one from the Crystallography Open Database"}, "values": {"conductivity_W_per_m_K": null}, "ground_state": {"method": "r²SCAN+rVV10", "program": "dft", "energy_above_hull_meV_per_atom": 477, "magnetic_order": "none"}, "notes_on_the_results": {"notes": ["The conductivity isn't settled, since the calculation gives its phonons a mean width of 34.9% of their frequencies, counting none as over 100%, which is too wide for the method, whose limit is 8%. That width may be the method's error, since the crystal has stiff bonds, with phonons up to 3397 cm⁻¹, and where such bonds swing, as in a molecular ion, this method can overstate four-phonon scattering. Without four-phonon scattering, whose calculated rates are unsure once they are so high, the mean width would be 5.2%. The fitted force constants give no imaginary phonon.", "Much of the heat would pass by tunnelling between modes, which this method overestimates in a crystal of weakly bound layers, chains or molecules. The solution itself came to 1.45 W/(m K), as a mean over directions. That and the figures below may be far off, and count as no values. In our tests, crystals that were too anharmonic mostly came out at 0.4 to 0.9 times their measured conductivities, but CuI at 4 times. The force constants were fitted to the forces in 70 randomly displaced supercells, with Born charges found by perturbation theory with r²SCAN.", "By direction, the solution came to 1.37 W/(m K) along a, 1.33 along b and 1.65 along c, and its principal values are 1.31, 1.33 and 1.70. The lowest lies 21° from the normal to b and c. The lowest isn't settled, since much of it is tunnelling between modes, which this method overestimates across weakly bound layers or chains. The middle principal value, 1.33, may be too high, since 91% of it is tunnelling between modes, which this method overestimates across weakly bound chains or molecules.", "The heat capacity is 2.03 MJ/(m³ K). In displacements as large as classical thermal motion's, the cubic forces are 13% of the harmonic ones. The strongest bonds set that figure, which says little of a loosely held atom. Over all the modes, most of which carry little heat, the phonons' widths are on average 34.9% of their frequencies, and would be 5.2% without four-phonon scattering. Four-phonon collisions make 59% of the scattering of those that carry the heat.", "Half of the heat is carried by phonons below 38 cm⁻¹, and nine tenths below 221, in a spectrum that reaches 3397 and whose widest gap runs from 1529 to 3034. Half is carried by free paths of over 2.7 nm, in modes that hold 0.42% of the heat capacity. Half is carried by phonons that are faster than 2.0 km/s, and half by those that live longer than 1.4 ps. These medians follow whichever modes still carry the heat, so more scattering can raise them.", "By frequency, in steps of 50 cm⁻¹ from zero, the shares of the heat are 62, 17, 5, 4, 4 and 4%, with 4% above 300. By branch, counted from the lowest at each wavevector, the first 6 carry 13, 31, 25, 0, 1 and 0%, and the other 156 together 29%.", "These are the 8 modes with the largest shares of the heat on this mesh of 90 wavevectors, each with its number of equivalent wavevectors, its frequency, speed and lifetime, and their joint share: branch 3 at q = (1/3, 0, 0), ×2, 38 cm⁻¹, 4.7 km/s, 1.4 ps, 7.9%; branch 3 at q = (0, 1/5, 0), ×2, 35 cm⁻¹, 3.5 km/s, 1.9 ps, 7.7%; branch 3 at q = (1/3, 1/5, 0), ×4, 51 cm⁻¹, 3.2 km/s, 1.4 ps, 7.4%; branch 2 at q = (1/3, 0, 0), ×2, 17 cm⁻¹, 2.0 km/s, 6.0 ps, 6.5%; branch 2 at q = (0, 1/5, 1/3), ×4, 30 cm⁻¹, 2.0 km/s, 2.5 ps, 6.0%; branch 2 at q = (0, 1/5, 0), ×2, 25 cm⁻¹, 2.5 km/s, 2.4 ps, 4.7%; branch 2 at q = (1/3, 1/5, 0), ×4, 28 cm⁻¹, 1.9 km/s, 2.0 ps, 3.8%; branch 1 at q = (0, 0, 1/3), ×2, 22 cm⁻¹, 2.0 km/s, 1.6 ps, 2.6%. The modes nearest Γ also stand for the longer waves that the mesh misses, so their shares, and those of the lowest frequencies, depend on the mesh. The four-phonon rates are sampled at random, so the lifetime and share of a mode that is scattered mostly that way can be far off.", "It would be 23% higher without four-phonon scattering, the same with one isotope of each element, and the same by relaxation times. Tunnelling between modes gives 92% of it, or 1.3 W/(m K), which is left out of the shares of the heat above. In grains of 100 nm, whose walls scatter every phonon, it is 1.44 W/(m K), or 99% as much. That includes 1.3 W/(m K) of tunnelling, which was calculated again with the walls' scattering added to the modes' widths. Of the heat in those grains, tunnelling aside, half is carried below 38 cm⁻¹ and nine tenths below 229, and the lowest three branches carry 68%. Tunnelling isn't calculated again for the mean values without four-phonon scattering and with one isotope of each element, but is held at 1.3 W/(m K).", "By the fitted force constants, the lowest optical mode at Γ is 48 cm⁻¹, with 54% of its kinetic energy on O (15% on O4 and 14% on O5) and 33% on Zn; and the lowest mode of the waves that double the cell, at q = (0, 0, 1/2), is 30 cm⁻¹, with 53% of its kinetic energy on O (14% on O2 and 11% on O4), 22% on Zn and 13% on C. Under 40 cm⁻¹ the fit can be off by tens of cm⁻¹, and can hide a weak instability. A mode can be low because its atoms are heavy, so these shares needn't show which atom is held most loosely.", "At 300 K its phonons are strongly damped. Heat then also shifts their frequencies, which is left out, and can change the value by a third or more. The widths and the four-phonon share may be too high, and the conductivity too low, since the crystal has stiff bonds, with phonons up to 3397 cm⁻¹, and where such bonds swing, as in a molecular ion, this method can overstate four-phonon scattering. Hydrogen's zero-point motion is large, and its effect on the force constants is left out. In our test, r²SCAN gave LiH 1.5 times its measured conductivity, and NaH 3 times a pressed pellet's.", "A separate calculation of its harmonic spectrum, by frozen waves, found no imaginary mode at its own wavevectors."]}, "run_times": {"this_property": ["Drawing of randomly displaced supercells: 11 s on 4 vCPUs (Intel Xeon).", "r²SCAN+rVV10 single point, 74 runs: from 5 s (162 atoms, 1 k-point) to 57 s (270 atoms, 4 k-points) on 16 vCPUs, summing to 20 min.", "r²SCAN DFPT permittivity and Born charges with their ground state (54 atoms, 24 k-points, further k-points of its own for the field's response): 16 s on 16 vCPUs (Intel Xeon).", "phono3py and FourPhonon, phonon Boltzmann transport with three-phonon scattering and randomly sampled four-phonon processes, after a fit of force constants to given forces (54 atoms, 90 three-phonon q-points): 22 min on 16 vCPUs (AMD EPYC).", "Together these used 11 vCPU-hours."]}}